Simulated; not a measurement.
{"step": "CH2CCHC* + O* → CHCCHC* + OH*", "face": "Rh(111)", "about": "Part of a network of reactions for the thermal atomic layer deposition of Rh on itself. The slab was cut from the crystal at rev-vdW-DF2's lattice (a = 3.811 Å), and is 6.6 Å thick, with its lowest 50% of atoms held. In rev-vdW-DF2's tests of this slab with Cl, CO and an adatom, a finer k-mesh than the energies' moved an energy of adsorption by up to 0.01 eV (0.6%), a wider cell (where the site was the same) by 0.04 eV (2.1%), and more held layers by 0.06 eV (3.0%), where the percentages are of those energies' mean size. The clean slab has no moment in rev-vdW-DF2, but r²SCAN+rVV10 has a magnetic state that is 3 meV an atom lower, which isn't used.", "method": "Plane-wave PAW DFT in our DFT code. rev-vdW-DF2 made the structures and vibrations, from starts that learned potentials proposed, and r²SCAN+rVV10, optB88-vdW and RPBE are single points on those structures. optB88-vdW is close kin to rev-vdW-DF2, so their agreement shows little, and RPBE has no dispersion, so it binds large fragments too weakly. A star marks what is adsorbed. Each fragment is alone in its cell on a clean face, where a film that grows is crowded and rough. Energies are electronic, with no zero-point energy unless they say so. The slab is Rh64, with its lowest 32 atoms held, in a cell of 1.01 nm² by 22.5 Å, with a dipole correction. Its k-mesh is 2×2 shifted for structures and 3×3 shifted for energies, which are extrapolated from a Gaussian smearing of 0.2 eV. Each energy had a search for lower electronic states. rev-vdW-DF2's also tested for a magnet, and the other methods have spin only where it found one. Wavenumbers are with the slab held still, so by the reduced mass the stretch of a bond to one of its atoms is too low, by up to about half where that atom is much the lighter. Reactants and products are each at their lowest found, and apart, from runs that aren't among those timed here. Atoms count as bonded within 1.22 times the sum of their covalent radii plus 0.1 Å, and hollows of different stacking aren't told apart.", "search": "The learned potential PET-MAD began 18 scans and 40 guesses with the bonds half made, and refined the lowest, which it also tried at 24 other places. Another learned potential climbed from 32 copies of the lowest tops. DFT tried 4 of the lowest paths, and a lower one may exist. Moves between sites and conformers are taken to be faster than the step. One calculator jumped between all these structures, which is the likely cause of any warning on its trajectory's energy.", "known_errors": ["Against 15 barriers of small molecules on Ru, Rh, Ir and NiAl, derived from measurements (three are those of functionals that match molecular beams, one of them RPBE), the mean absolute error was 0.41 eV (46% of the mean size) in rev-vdW-DF2, 0.50 (55%) in r²SCAN+rVV10, 0.35 (39%) in optB88-vdW and 0.16 (18%) in RPBE. On average rev-vdW-DF2 put the 7 from the gas 0.56 eV (77%) too low, the 5 splittings on the surface 0.29 eV (31%) too low and the 3 recombinations 0.28 eV (22%) too high. In rev-vdW-DF2, 29 differences between them of over 0.2 eV (0.87 on average) were 58% off, and 86% had the right sign. So rev-vdW-DF2 missed our pass mark (0.2 eV and 25%, with differences under 50% off and 85% right in sign). RPBE met it. Trends between faces are barely tested. No measured case had a halogen, a precursor or a large ligand, or was on Mo or a silicide.", "A random 162 steps were searched again on PET-MAD alone, about three times as hard and from another seed. In rev-vdW-DF2 its top was over 0.1 eV lower (about 14% of a typical barrier) in 24, and that much higher in 11. Only 10 of the lower ones were converged saddles that lead to the products, and those were at most 0.5 eV lower.", "As a test of the program alone, VASP made r²SCAN+rVV10 single points on the same structures for 1099 steps of smaller fragments without spin. Its barriers differed from our DFT code's by a mean 0.004 eV (0.6% of their mean size), and by at most 0.03."], "outcome": "The top is a saddle that was converged on DFT's forces, with a negative curvature along its mode. DFT relaxations from its two sides gave the structures before and after it. Those could stop at 0.05 eV/Å, so either may be a shelf and no true minimum.", "top_above_the_reactants_eV": {"rev-vdW-DF2": 1.54, "r²SCAN+rVV10": 1.67, "optB88-vdW": 1.59, "RPBE": 1.59, "range": "0.13 eV, 8% of their mean size (0.13 eV without RPBE)"}, "reaction_energy_eV": {"rev-vdW-DF2": 0.3, "r²SCAN+rVV10": 0.22, "optB88-vdW": 0.38, "RPBE": 0.4, "range": "0.18 eV, 55% of their mean size (0.16 eV without RPBE)", "signs": "agree"}, "rates": {"about": "By transition-state theory, at kT/h over the highest in free energy of the top and the two sides, with no tunnelling, diffusion or count of equivalent paths. Where two fragments meet, a constant is per site, and is to be multiplied by both coverages. The adsorbate's atoms vibrate harmonically on a rigid slab, with imaginary modes and those under 50 cm⁻¹ raised to that, which understates the entropy of what is loosely bound.", "°C": [200, 300, 400], "forward": {"rev-vdW-DF2_zero_point_change_to_the_top_eV": -0.17, "rev-vdW-DF2_prefactor_over_the_top_at_300_°C_per_s": "1.1e+13", "log10_rate_constant_per_s": {"rev-vdW-DF2": [-1.6, 1.0, 2.9], "r²SCAN+rVV10": [-2.9, -0.1, 1.9], "optB88-vdW": [-2.2, 0.6, 2.5], "RPBE": [-2.1, 0.6, 2.5], "range": [1.3, 1.1, 1.0], "range_without_RPBE": [1.3, 1.1, 1.0]}}, "backward": {"rev-vdW-DF2_zero_point_change_to_the_top_eV": -0.13, "rev-vdW-DF2_prefactor_over_the_top_at_300_°C_per_s": "3.8e+12", "log10_rate_constant_per_s": {"rev-vdW-DF2": [0.8, 2.8, 4.3], "r²SCAN+rVV10": [-1.5, 1.0, 2.7], "optB88-vdW": [1.0, 3.0, 4.4], "RPBE": [1.3, 3.3, 4.7], "range": [2.8, 2.3, 2.0], "range_without_RPBE": [2.5, 2.0, 1.7]}}}, "in_rev-vdW-DF2": {"apart": {"CH2CCHC*": "C to 3 Rh; C to 1 Rh (×2); C to 2 Rh", "O*": "O to 3 Rh", "CHCCHC*": "C to 3 Rh; C to 1 Rh; C to 2 Rh (×2)", "OH*": "O to 3 Rh"}, "along_the_path": {"before": {"eV_against_the_top_on_the_structures_mesh": -1.53, "parting_C5–H7_Å": 1.1, "forming_H7–O8_Å": 3.05, "bonded": "C to 3 Rh; C to 1 Rh (×2); C to 2 Rh; O to 3 Rh"}, "top": {"eV_against_the_top_on_the_structures_mesh": 0.0, "parting_C5–H7_Å": 1.39, "forming_H7–O8_Å": 1.29, "bonded": "C to 3 Rh; C to 1 Rh (×2); C to 2 Rh; O to 2 Rh"}, "after": {"eV_against_the_top_on_the_structures_mesh": -1.16, "parting_C5–H7_Å": 2.97, "forming_H7–O8_Å": 0.98, "bonded": "C to 3 Rh; C to 1 Rh; C to 2 Rh (×2); O to 2 Rh"}}, "at_the_top": {"bonds_to_the_slab_Å": {"C1–Rh(s)": [1.94, 1.98, 2.07], "C2–Rh(s)": [2.19], "C4–Rh(s)": [2.11, 2.18], "C5–Rh(s)": [2.05], "O8–Rh(s)": [2.0, 2.06]}, "own_bonds_Å": {"C1–C2": 1.44, "C2–H3": 1.1, "C2–C4": 1.44, "C4–C5": 1.42, "C5–H6": 1.1, "C5–H7": 1.39}, "bader_charge_e": -1.08, "bader_charges_e": {"C1": -0.32, "C2": -0.03, "H3": 0.09, "C4": -0.2, "C5": -0.26, "H6": 0.08, "H7": 0.38, "O8": -0.82}, "work_function_eV": {"clean": 5.43, "with_it": 5.1}, "d_band_centre_of_the_bonded_atoms_when_clean_eV": -1.77, "largest_move_of_a_slab_atom_Å": 0.15, "wavenumbers_cm-1": "1657i 165 226 278 297 384 417 433 465 475 503 543 599 680 827 944 980 1102 1123 1224 1275 1328 3014 3027", "structure_Å": "C1 0.00 0.00 1.25; C2 1.08 -0.37 2.12; H3 0.95 -1.09 2.94; C4 2.38 0.04 1.68; C5 3.67 -0.50 1.96; H6 4.36 -0.02 2.67; H7 3.81 -1.88 1.97; O8 3.94 -3.11 1.62; Rh(s) 1.37 -0.96 0.04; Rh(s) -0.03 1.53 0.05; Rh(s) -1.38 -0.89 0.14; Rh(s) 2.67 1.46 0.15; Rh(s) 4.12 -0.81 -0.01; Rh(s) 2.70 -3.27 0.07; Rh(s) 5.36 -3.19 0.13"}}, "run_times": ["a search for a fragment's poses with the learned potential PET-MAD (71 atoms): 334 s on 16 vCPUs (Intel Xeon).", "a search for a step's saddles with the learned potential PET-MAD (72 atoms): 1,106 s on 16 vCPUs (Intel Xeon).", "rev-vdW-DF2 search for a saddle and its ends in our DFT code, with the learned potential PET-MAD choosing the steps, 2 runs (72 atoms): 474 to 575 s each on 16 vCPUs (AMD EPYC, Intel Xeon).", "rev-vdW-DF2 relaxation of a slab in our DFT code (64 atoms): 27 s on 16 vCPUs (AMD EPYC).", "rev-vdW-DF2 single point on a slab in our DFT code, with a search for lower electronic states, 3 runs (64 to 72 atoms): 21 to 1,031 s each on 16 vCPUs (AMD EPYC, Intel Xeon).", "r²SCAN+rVV10 single point on a slab in our DFT code, with a search for lower electronic states, 2 runs (64 to 72 atoms): 103 to 286 s each on 16 vCPUs (AMD EPYC).", "optB88-vdW single point on a slab in our DFT code, with a search for lower electronic states, 2 runs (64 to 72 atoms): 43 to 121 s each on 16 vCPUs (AMD EPYC, Intel Xeon).", "RPBE single point on a slab in our DFT code, with a search for lower electronic states, 2 runs (64 to 72 atoms): 26 to 41 s each on 16 vCPUs (AMD EPYC).", "searches for saddles and their ends with a learned potential, and not DFT (72 atoms): 7 s on one shared H100.", "rev-vdW-DF2 force constants of an adsorbate by finite differences in our DFT code, 2 runs (72 atoms): 444 to 757 s each on 16 vCPUs (Intel Xeon)."]}